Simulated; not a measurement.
{"formula": "TlFeHfS3", "space_group": "Cmcm", "property": "relaxed structure and formation energy", "method": {"name": "r²SCAN", "program": "our DFT code", "known_error": "On magnetic metals in our tests, it missed measured formation enthalpies by 0.08 eV per atom and volumes by 2% on average. Its competing phases and elements may have used any of our builds. Put on one zero, their energies agreed within 0.13 meV per atom in nine of ten, but about one magnetic run in fifty ended in another state."}, "notes": ["A learned potential took the relaxation's first steps, and DFT finished it. No distortion of lower symmetry was looked for, except any that an order of spins or orbitals brings, so the crystal may be unstable against one.", "The values with spin–orbit coupling rest on a further run, with no atom moved and the spins started along c. All the others leave it out. In our tests on six compounds, our DFT code and VASP differed by 0.01 eV per atom on average in the coupling's effect on the formation energy.", "The hull is built from a list of measured and predicted phases of these elements, in the same method. Most of those were relaxed by a learned potential and then loosely by DFT, which in a few left the potential's cell as it was.", "In our tests the cohesive energies of 22 transition metals missed by 0.4 eV per atom on average, and a compound carries its elements' errors in proportion.", "Without spin–orbit coupling, which lowers free atoms of Tl, Pb, Bi and Po, the cohesive energy is too high.", "A label such as S1 counts that element's sites, in the structure's order.", "Our list of phases has no other structure of this formula, so none was compared.", "Without a U, r²SCAN can turn an insulating sulfide or selenide with moments into a metal, as r²SCAN did GaV₄S₈ in our tests, though most such metals had no gap in HSE06 either.", "r²SCAN can give a metal moments that are too large, or that the real one lacks, and can choose the wrong order.", "r²SCAN puts the magnetic metals Cr, Fe and Co too low in energy beside many of their compounds, so this crystal's energy above the hull may be too high."], "caution": "Some of these results are doubtful; see the notes after them.", "values": {"formation_energy_eV_per_atom": -1.097, "energy_above_hull_meV_per_atom": 35, "cohesive_energy_eV_per_atom": 4.76, "band_gap_eV": 0.0, "states_at_fermi_level_per_eV_per_atom": 0.21, "unenhanced_sommerfeld_coefficient_mJ_per_K2_per_mol_of_atoms": 0.5, "density_g_per_cm3": 6.86, "volume_Å3_per_atom": 21.58, "magnetic_order": "antiferromagnetic", "kind_of_order_is_decided_in_this_method": false, "net_moment_μB_per_formula_unit": 0.0, "formation_energy_with_spin_orbit_eV_per_atom": -1.068, "band_gap_with_spin_orbit_eV": 0.0, "states_at_fermi_level_with_spin_orbit_per_eV_per_atom": 0.23, "dimensions_of_bonding": 3, "is_polar": false, "nearest_neighbours_Å": {"Fe–S": 2.29, "Hf–S": 2.58, "Tl–S": 3.2}, "neighbours": {"Tl": "8 S (2 at 3.20, 4 at 3.33 and 2 at 3.41 Å), 2 Fe at 3.68 Å and 2 Tl at 3.70 Å", "Fe": "4 S (2 at 2.29 and 2 at 2.33 Å) and 4 Hf at 3.10 Å [FeS₄ tetrahedron, angles 105 to 116°]", "Hf": "6 S (4 at 2.58 and 2 at 2.59 Å), 4 Fe at 3.10 Å and 2 Hf at 3.70 Å [HfS₆ octahedron, angles 87 to 93°]", "S1": "2 Fe at 2.33 Å (105° apart), 2 Hf at 2.59 Å and 2 Tl at 3.20 Å", "S2": "1 Fe at 2.29 Å, 2 Hf at 2.58 Å and 3 Tl (2 at 3.33 and 1 at 3.41 Å)"}, "shortest_distances_of_other_pairs_Å": {"Fe–Fe": 3.7}, "lowest_mixture_of_other_formulas": [{"formula": "Tl2HfS3", "space_group": "P2_1/m", "share_of_atoms": 0.5, "formation_energy_eV_per_atom": -1.177, "structure_is_by_analogy": true}, {"formula": "HfS2", "space_group": "P-3m1", "share_of_atoms": 0.25, "formation_energy_eV_per_atom": -1.804, "structure_is_from": "the Materials Project"}, {"formula": "FeS", "space_group": "P4/nmm", "share_of_atoms": 0.167, "formation_energy_eV_per_atom": -0.55, "structure_is_from": "the Materials Project"}, {"formula": "Fe", "share_of_atoms": 0.083}], "energy_above_that_mixture_meV_per_atom": 35}, "structure": {"cell": {"a": 3.702, "b": 14.403, "c": 9.713}, "sites": [["Tl", "4c", 0, 0.2563, 0.25], ["Fe", "4c", 0, 0.5355, 0.25], ["Hf", "4a", 0, 0, 0], ["S", "4c", 0, 0.9373, 0.25], ["S", "8f", 0, 0.3801, 0.5498]], "relaxed_in": "r²SCAN", "before_relaxation": {"source": "a calculated one from the Alexandria database", "space_group": "Cmcm", "cell": {"a": 3.663, "b": 14.618, "c": 9.697}, "sites": [["Tl", "4c", 0, 0.2527, 0.25], ["Fe", "4c", 0, 0.5352, 0.25], ["Hf", "4a", 0, 0, 0], ["S", "4c", 0, 0.9375, 0.25], ["S", "8f", 0, 0.3809, 0.5519]]}}, "notes_on_the_results": {"notes": ["The states at the Fermi level are averaged over about 0.1 eV. Its bands overlap so little that this average may be what gives it most of them, so they and the Sommerfeld coefficient are only rough.", "Through its 8 S, Tl shares faces with 2 Tl, edges with 4 Tl, 3 Fe and 6 Hf, and corners with 4 Fe and 4 Hf. Through its 4 S, Fe shares edges with 3 Tl and 4 Hf, and corners with 4 Tl and 2 Fe (Fe–S–Fe 105°). Through its 6 S, Hf shares edges with 6 Tl, 4 Fe and 2 Hf, and corners with 4 Tl and 2 Hf (Hf–S–Hf 139°).", "The formation energy is relative to hcp Tl, ferromagnetic bcc Fe, hcp Hf and orthorhombic S₈.", "The magnetic order is undecided, since the lowest states are too close to rank with confidence.", "It has no gap, as the valence and conduction bands overlap, by at least 0.09 eV.", "With spin–orbit coupling it has no gap, as the valence and conduction bands overlap by at least 0.09 eV. Without it there is none, as they overlap by at least 0.09 eV. The two overlaps come from different k-points, so a change in them needn't all be the coupling's."]}, "run_times": {"relaxation_and_ground_state": ["The learned potential PET-OMat, first guess at the structure, which DFT may not use (12 atoms): 7 s on 4 vCPUs (AMD EPYC).", "Our DFT code, r²SCAN single point, 5 runs (12 atoms): from 22 s (120 k-points, light settings) to 58 s (120 k-points, spin-polarised, light settings) on 4 vCPUs (Intel Xeon), summing to 2.9 min.", "Our DFT code, r²SCAN single point, 14 runs (spin-polarised, light settings): from 8 s (24 atoms, 60 k-points) to 2.5 min (48 atoms, 36 k-points) on 16 vCPUs, summing to 9.9 min.", "Our DFT code, r²SCAN relaxation, 6 runs (spin-polarised): from 15 s (12 atoms, 160 k-points, 7 steps) to 2.4 min (24 atoms, 270 k-points, 2 steps) on 16 vCPUs, summing to 7.3 min.", "Our DFT code, r²SCAN single point with band energies, 3 runs (24 atoms, 270 k-points, spin-polarised): from 64 s (bands at 32 k-points) to 2.7 min (bands at 114 k-points) on 16 vCPUs (Intel Xeon), summing to 4.9 min.", "Our DFT code, r²SCAN single point with density of states (24 atoms, 32 k-points, 256-point k-mesh for the density of states, spin-polarised): 17 s on 16 vCPUs (AMD EPYC).", "Our DFT code, r²SCAN+SOC single point with density of states (24 atoms, 32 k-points, 256-point k-mesh for the density of states): 3.3 min on 16 vCPUs (Intel Xeon).", "Our DFT code, r²SCAN+SOC single point with band energies (24 atoms, 32 k-points, bands at 14 k-points): 39 s on 16 vCPUs (AMD EPYC).", "Together these used 7.2 vCPU-hours."]}}